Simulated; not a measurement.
{"series": "Metals through monolayer 1H-MoSe₂ with one Se vacancy in the upper face", "what_changes": "the metal", "about": "These values are gathered from the members' own records, and the series may have further members that aren't given here. A pair of members is compared in the methods that have both. The methods disagree on it if two put it in opposite orders, each by more than any stated margin, and it's otherwise too close to tell if one is within that margin. Signs are counted likewise. A percentage is null where the mean size is within the margin. Agreement between methods doesn't show that they're right.", "quantities": [{"quantity": "the barrier for one neutral atom to pass through, from where it lands on the upper face (0 where it falls into the opening; a low one can hide a deep trap, as it leaves out the energy to get away), in eV", "methods_and_checks": ["Plane-wave PAW DFT in our DFT code, on a neutral, free-standing sheet. r²SCAN+rVV10 (in TaS₂ and NbS₂, rev-vdW-DF2) relaxed the minima and paths, which the learned potential PET-MAD-S 1.6 proposed, and the other functionals are single points at its structures. The barriers are unchecked, as we found no measured one for a metal's passage through a known opening. Against related measurements, mostly on supported sheets or bulk crystals, r²SCAN+rVV10 missed two of our marks. Taking a top under the free atom's energy plus 0.3 eV as passable, it gave 4 of 5 reported outcomes (3 of them inferred with DFT's help), but not the only one that was blocked, Au at bilayer silica. For K on graphene it gave a binding 46% (0.46 eV) stronger, and a height just over 7% lower, than those on graphite, against marks of 25% and 7%. It met our marks on 6 bond lengths in graphene's holes (1.2% off on average; 4 are EXAFS fits of N-doped carbon powders) and on adatoms' sites and magnetism (5 of 6 right, but not Co's site). The search can miss a lower path or minimum. A second one, with other random starts and twice the effort, moved 5 of 58 random cases' barriers by over 0.1 eV: one down by 0.4 eV (53%), and four up by 8 to 14%. Another learned potential led DFT to a barrier over 0.1 eV lower in 2 of 27 (by 4 to 5%), and to such a deeper minimum in 1 of 28 (by 7% of its binding). Cells about twice as large moved 10 barriers by 0.05 eV on average (1.5% of their mean, but 45% of the smallest), and their binding energies by up to 7%, though the cases that depend most on the k-mesh weren't among them. In 4 cases VASP, on the same structures, differed by up to 0.02 eV in the barrier (at most 8%) and up to 0.13 eV in the binding energy (29% of that one)."]}, {"quantity": "the atom's binding energy in the deepest minimum that was found at the opening with the sheet's atoms in their places, from the free atom (positive where it binds), in eV", "methods_and_checks": ["Plane-wave PAW DFT in our DFT code, on a neutral, free-standing sheet. r²SCAN+rVV10 (in TaS₂ and NbS₂, rev-vdW-DF2) relaxed the minima and paths, which the learned potential PET-MAD-S 1.6 proposed, and the other functionals are single points at its structures. The barriers are unchecked, as we found no measured one for a metal's passage through a known opening. Against related measurements, mostly on supported sheets or bulk crystals, r²SCAN+rVV10 missed two of our marks. Taking a top under the free atom's energy plus 0.3 eV as passable, it gave 4 of 5 reported outcomes (3 of them inferred with DFT's help), but not the only one that was blocked, Au at bilayer silica. For K on graphene it gave a binding 46% (0.46 eV) stronger, and a height just over 7% lower, than those on graphite, against marks of 25% and 7%. It met our marks on 6 bond lengths in graphene's holes (1.2% off on average; 4 are EXAFS fits of N-doped carbon powders) and on adatoms' sites and magnetism (5 of 6 right, but not Co's site). The search can miss a lower path or minimum. A second one, with other random starts and twice the effort, moved 5 of 58 random cases' barriers by over 0.1 eV: one down by 0.4 eV (53%), and four up by 8 to 14%. Another learned potential led DFT to a barrier over 0.1 eV lower in 2 of 27 (by 4 to 5%), and to such a deeper minimum in 1 of 28 (by 7% of its binding). Cells about twice as large moved 10 barriers by 0.05 eV on average (1.5% of their mean, but 45% of the smallest), and their binding energies by up to 7%, though the cases that depend most on the k-mesh weren't among them. In 4 cases VASP, on the same structures, differed by up to 0.02 eV in the barrier (at most 8%) and up to 0.13 eV in the binding energy (29% of that one)."], "members": [{"member": "Li", "note": "The top is a crossing of two electronic states, and not a smooth saddle. Other functionals would put that crossing elsewhere, so their single points there are probably too low.", "r²SCAN+rVV10": 2.63, "HSE06+rVV10": 2.79, "rev-vdW-DF2": 2.4, "RPBE": 2.17}, {"member": "Na", "r²SCAN+rVV10": 2.38, "HSE06+rVV10": 2.5, "rev-vdW-DF2": 2.01, "RPBE": 1.78}, {"member": "Mg", "r²SCAN+rVV10": 2.04, "HSE06+rVV10": 2.3, "rev-vdW-DF2": 1.45, "RPBE": 1.14}, {"member": "Al", "r²SCAN+rVV10": 3.17, "HSE06+rVV10": 3.5, "rev-vdW-DF2": 2.73, "RPBE": 2.3}, {"member": "K", "r²SCAN+rVV10": 2.8, "HSE06+rVV10": 2.89, "rev-vdW-DF2": 2.37, "RPBE": 1.98}, {"member": "Ca", "r²SCAN+rVV10": 4.05, "HSE06+rVV10": 4.06, "rev-vdW-DF2": 3.36, "RPBE": 2.85}, {"member": "Sc", "r²SCAN+rVV10": 5.3, "HSE06+rVV10": 5.26, "rev-vdW-DF2": 5.05, "RPBE": 4.37}, {"member": "Ti", "r²SCAN+rVV10": 5.2, "HSE06+rVV10": 5.16, "rev-vdW-DF2": 5.58, "RPBE": 4.81}, {"member": "V", "r²SCAN+rVV10": 4.13, "HSE06+rVV10": 4.08, "rev-vdW-DF2": 4.33, "RPBE": 3.61}, {"member": "Cr", "r²SCAN+rVV10": 2.92, "HSE06+rVV10": 3.02, "rev-vdW-DF2": 2.91, "RPBE": 2.31}, {"member": "Mn", "r²SCAN+rVV10": 3.53, "HSE06+rVV10": 3.41, "rev-vdW-DF2": 3.4, "RPBE": 2.83}, {"member": "Fe", "r²SCAN+rVV10": 3.91, "HSE06+rVV10": 3.54, "rev-vdW-DF2": 3.77, "RPBE": 3.08}, {"member": "Co", "r²SCAN+rVV10": 3.86, "HSE06+rVV10": 3.43, "rev-vdW-DF2": 3.99, "RPBE": 3.19}, {"member": "Ni", "r²SCAN+rVV10": 4.27, "HSE06+rVV10": 3.62, "rev-vdW-DF2": 4.47, "RPBE": 3.63}, {"member": "Cu", "r²SCAN+rVV10": 3.43, "HSE06+rVV10": 3.22, "rev-vdW-DF2": 3.0, "RPBE": 2.36}, {"member": "Zn", "r²SCAN+rVV10": 1.34, "HSE06+rVV10": 1.62, "rev-vdW-DF2": 0.74, "RPBE": 0.21}, {"member": "Ga", "r²SCAN+rVV10": 2.72, "HSE06+rVV10": 3.04, "rev-vdW-DF2": 2.25, "RPBE": 1.66}, {"member": "Sr", "r²SCAN+rVV10": 4.17, "HSE06+rVV10": 4.26, "rev-vdW-DF2": 3.38, "RPBE": 2.81}, {"member": "Y", "r²SCAN+rVV10": 5.86, "HSE06+rVV10": 6.17, "rev-vdW-DF2": 5.51, "RPBE": 4.73}, {"member": "Zr", "r²SCAN+rVV10": 6.69, "HSE06+rVV10": 7.22, "rev-vdW-DF2": 6.9, "RPBE": 5.96}, {"member": "Nb", "r²SCAN+rVV10": 5.56, "HSE06+rVV10": 5.82, "rev-vdW-DF2": 5.94, "RPBE": 4.89}, {"member": "Mo", "note": "The top is a crossing of two electronic states, and not a smooth saddle. Other functionals would put that crossing elsewhere, so their single points there are probably too low.", "r²SCAN+rVV10": 3.76, "HSE06+rVV10": 3.96, "rev-vdW-DF2": 4.31, "RPBE": 3.22}, {"member": "Ru", "r²SCAN+rVV10": 4.93, "HSE06+rVV10": 4.75, "rev-vdW-DF2": 5.09, "RPBE": 4.03}, {"member": "Rh", "r²SCAN+rVV10": 4.82, "HSE06+rVV10": 4.61, "rev-vdW-DF2": 5.06, "RPBE": 3.97}, {"member": "Pd", "r²SCAN+rVV10": 4.61, "HSE06+rVV10": 4.21, "rev-vdW-DF2": 4.24, "RPBE": 3.27}, {"member": "Ag", "r²SCAN+rVV10": 2.76, "HSE06+rVV10": 2.82, "rev-vdW-DF2": 2.36, "RPBE": 1.55}, {"member": "Cd", "r²SCAN+rVV10": 1.0, "HSE06+rVV10": 1.35, "rev-vdW-DF2": 0.38, "RPBE": -0.28}, {"member": "In", "r²SCAN+rVV10": 2.59, "HSE06+rVV10": 2.85, "rev-vdW-DF2": 2.37, "RPBE": 1.7}, {"member": "Sn", "r²SCAN+rVV10": 3.55, "HSE06+rVV10": 3.95, "rev-vdW-DF2": 3.4, "RPBE": 2.58}, {"member": "Sb", "r²SCAN+rVV10": 3.49, "HSE06+rVV10": 3.99, "rev-vdW-DF2": 3.58, "RPBE": 2.57}, {"member": "Cs", "r²SCAN+rVV10": 3.04, "HSE06+rVV10": 3.17, "rev-vdW-DF2": 2.59, "RPBE": 2.06}, {"member": "Hf", "r²SCAN+rVV10": 6.9, "HSE06+rVV10": 7.21, "rev-vdW-DF2": 6.64, "RPBE": 5.77}, {"member": "Ta", "note": "The path crosses the sheet about 3.4 Å from the defect's middle, and so beside the opening.", "r²SCAN+rVV10": 6.38, "HSE06+rVV10": 6.57, "rev-vdW-DF2": 6.34, "RPBE": 5.37}, {"member": "W", "note": "In r²SCAN+rVV10 a minimum with an atom of the sheet out of its place lies 0.67 eV deeper.", "r²SCAN+rVV10": 5.02, "HSE06+rVV10": 5.38, "rev-vdW-DF2": 5.51, "RPBE": 4.21}, {"member": "Re", "note": "The top is a crossing of two electronic states, and not a smooth saddle. Other functionals would put that crossing elsewhere, so their single points there are probably too low.", "r²SCAN+rVV10": 4.93, "HSE06+rVV10": 4.9, "rev-vdW-DF2": 4.83, "RPBE": 3.81}, {"member": "Ir", "r²SCAN+rVV10": 5.73, "HSE06+rVV10": 5.65, "rev-vdW-DF2": 5.94, "RPBE": 4.68}, {"member": "Pt", "r²SCAN+rVV10": 5.97, "HSE06+rVV10": 5.82, "rev-vdW-DF2": 5.84, "RPBE": 4.68}, {"member": "Au", "r²SCAN+rVV10": 3.46, "HSE06+rVV10": 3.47, "rev-vdW-DF2": 3.07, "RPBE": 2.05}, {"member": "Pb", "r²SCAN+rVV10": 3.43, "HSE06+rVV10": 3.85, "rev-vdW-DF2": 3.28, "RPBE": 2.41}, {"member": "Bi", "note": "The program couldn't confirm that the top is a first-order saddle.", "r²SCAN+rVV10": 3.12, "HSE06+rVV10": 3.7, "rev-vdW-DF2": 3.29, "RPBE": 2.23}], "agreement": {"margin": 0.1, "all methods": {"on_each_member's_sign": {"agree": 39, "disagree": 1}, "on_each_pair's_order": {"agree": 655, "disagree": 63, "too_close_to_tell": 62}}, "HSE06+rVV10 against r²SCAN+rVV10": {"on_each_member's_sign": {"agree": 40, "disagree": 0}, "on_each_pair's_order": {"agree": 704, "disagree": 23, "too_close_to_tell": 53}, "mean_difference": 0.0918, "mean_absolute_difference_as_percent_of_the_mean_size": 6.0, "mean_absolute_difference_in_changes_between_members_as_percent_of_their_mean_size": 19.6}, "rev-vdW-DF2 against r²SCAN+rVV10": {"on_each_member's_sign": {"agree": 40, "disagree": 0}, "on_each_pair's_order": {"agree": 704, "disagree": 20, "too_close_to_tell": 56}, "mean_difference": -0.145, "mean_absolute_difference_as_percent_of_the_mean_size": 7.9, "mean_absolute_difference_in_changes_between_members_as_percent_of_their_mean_size": 24.4}, "RPBE against r²SCAN+rVV10": {"on_each_member's_sign": {"agree": 39, "disagree": 1}, "on_each_pair's_order": {"agree": 701, "disagree": 27, "too_close_to_tell": 52}, "mean_difference": -0.922, "mean_absolute_difference_as_percent_of_the_mean_size": 23.1, "mean_absolute_difference_in_changes_between_members_as_percent_of_their_mean_size": 18.6}}}]}